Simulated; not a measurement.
{"formula": "Mn4P6N12S", "space_group": "I-43m", "property": "refractive index and optical absorption", "method": {"name": "r²SCAN by independent particles, moved to HSE06's gap, without excitons, local fields, phonons or spin–orbit coupling", "program": "dft", "known_error": "We have no test on magnets, and in our tests on 54 other crystals with direct gaps over 1.2 eV, it missed the refractive index measured below the gap by 3% on average."}, "notes": ["In a magnet one shift for all transitions is crude, and those within an ion's own shell, which colour many such crystals, are missing. Its magnetic order, with its orbitals, has less symmetry than the given structure, and so adds to any difference between polarisations. Domains, or warmth, would average that part out.", "The onsets share the error of HSE06's gap. We have no test on such salts of divalent manganese, and in our tests on ten ionic halides without moments, to which it gave 4 to 6 eV, HSE06 was 1.1 to 2.6 eV narrower than the measured band gap.", "The remaining notes are on the crystal's structure and ground state.", "r²SCAN can choose the wrong magnetic order, or give one to a crystal that really has none."], "caution": "Some of these results are doubtful; see the notes after them.", "structure": {"cell": {"a": 8.31}, "sites": [["Mn", "8c", 0.1669, 0.1669, 0.1669], ["P", "12d", 0.25, 0.5, 0], ["N", "24g", 0.1424, 0.1424, 0.4182], ["S", "2a", 0, 0, 0]], "relaxed_in": "r²SCAN", "starting_structure": "a guess, made by putting other elements into another crystal's structure, and relaxing or resizing it with learned potentials"}, "values": {"refractive_index_at_long_wavelengths": 1.98, "electronic_permittivity": 3.92, "refractive_index_at_589_nm": 2.01, "abbe_number": 42, "onset_of_direct_absorption_at_1_per_μm_eV": 5.22, "onset_above_band_gap_eV": 0.19, "onset_of_direct_absorption_at_10_per_μm_eV": 5.41, "direct_absorption_at_589_nm_per_μm": 0, "efficiency_of_an_ideal_solar_cell_0.5_μm_thick_by_direct_absorption_percent": 0.0}, "ground_state": {"method": "r²SCAN", "program": "dft", "energy_above_hull_meV_per_atom": 0, "magnetic_order": "antiferromagnetic"}, "notes_on_the_results": {"notes": ["Every transition is moved up by 1.85 eV, which makes the least direct gap 5.05 eV, as in HSE06. That is also its band gap, to within 0.02 eV.", "The transition across r²SCAN's least direct gap, at Γ, is forbidden or nearly so: its Kane energy 2|p|²/m is under 0.01 eV. The first transition at that point whose mean Kane energy is 1 eV or more lies 2.30 eV higher.", "Some polarisation reaches 1 per μm at 5.21 eV, and at 5.32 eV all of them do, a spread of 0.11 eV.", "Up to 12 eV, the mean ε₂, smoothed, has peaks of 1.8 at 5.9 eV and 5.7 at 10.0 eV.", "The order of its spins splits polarisations that the given structure makes alike, so the spread of the onsets is unsure, and the birefringence may owe something to that order.", "The remaining notes are on the crystal's structure and ground state.", "Without a U, the gap in r²SCAN of a compound with moments on an open d shell can be several times too narrow."]}, "run_times": {"this_property": ["HSE06 single point with band energies (23 atoms, 3×3×3 k-mesh, bands at 5 k-points, spin-polarised): 69 s on 16 vCPUs (AMD EPYC).", "r²SCAN single point with independent-particle optics, 2 runs (23 atoms, 192 k-points, spin-polarised): 77 s (1 k-point for the optics, 55 empty bands) and 11 min (85 empty bands) on 16 vCPUs (AMD EPYC).", "Together these used 3.6 vCPU-hours."]}}